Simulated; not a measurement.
{"formula": "NiTa2O6", "space_group": "P4_2/mnm", "property": "relaxed structure and ground state", "method": {"name": "RPBE", "program": "dft", "in_general": "The crystal is relaxed with density functional theory in a plane-wave PAW code, using RPBE, a GGA functional, with spin. DFT starts from a learned potential's guess (PET-MAD or PET-OMat) where that lies near the starting structure, and from the starting structure too where the guess goes far. A few collinear magnetic orders are tried wherever a moment survives, and the relaxation keeps the starting symmetry unless such an order lowers it. All this is at 0 K, for perfectly ordered crystals, without zero-point energy, spin–orbit coupling, a Hubbard U or long-range dispersion forces."}, "structure": {"cell": {"a": 4.828, "c": 9.168}, "sites": [["Ni", "2a", 0, 0, 0], ["Ta", "4e", 0, 0, 0.3303], ["O", "4f", 0.3119, 0.3119, 0], ["O", "8j", 0.2962, 0.2962, 0.3246]], "relaxed_in": "RPBE", "starting_structure": "a measured one from the Crystallography Open Database", "before_relaxation": {"space_group": "P4_2/mnm", "cell": {"a": 4.722, "c": 9.15}, "sites": [["Ni", "2a", 0, 0, 0], ["Ta", "4e", 0, 0, 0.3316], ["O", "4f", 0.307, 0.307, 0], ["O", "8j", 0.297, 0.297, 0.327]]}}, "values": {"volume_Å3_per_atom": 11.87, "density_g_per_cm3": 8.03, "formation_energy_eV_per_atom": -2.208, "band_gap_eV": 1.55, "least_direct_gap_eV": 1.57, "magnetic_order": "antiferromagnetic", "net_spin_moment_μB_per_formula_unit": 0.0, "largest_atomic_spin_moment_μB": 1.58}, "measured": ["Measured at an unlisted temperature: a = 4.722 Å and c = 9.150 Å (Müller-Buschbaum and Wichmann, Zeitschrift für anorganische und allgemeine Chemie, 1986; COD 2002356). The relaxed volume is 4.8% larger. In the measured cell, the relaxed fractional coordinates put every atom within 0.04 Å of its measured place."], "notes_on_the_results": {"notes": ["Relaxed NiTa₂O₆: space group P4_2/mnm, 18 atoms in the primitive cell, 11.87 Å³ per atom, 8.03 g/cm³", "Neighbours: Ni has 6 O at 2.13 Å [NiO₆ octahedron, angles 82 to 98°]. Ta has 6 O (2 at 1.99 and 4 at 2.02 Å) [TaO₆ octahedron, angles 79 to 96°]. O1 has 2 Ta at 2.02 Å and 1 Ni at 2.13 Å. O2 has 2 Ta at 1.99 and 2.02 Å and 1 Ni at 2.13 Å. The shortest Ni–Ta distance is 3.03 Å and Ta–Ta 3.11 Å.", "Formation energy: −2.208 eV per atom, from ferromagnetic fcc Ni (space group Fm-3m), bcc Ta (space group Im-3m) and O₂ molecules.", "Magnetism: antiferromagnetic, with no net moment. Spins are opposed in half of the Ni–Ni pairs at 4.83 Å and in half at 5.72 Å. The spins form (100) layers 2.4 Å apart, two up and two down. The moments within atomic spheres, whose radii are about 0.4 of each atom's shortest bond and so grow with it, are Ni ±1.58, O1 ±0.03, O2 ±0.05 μB.", "This is the lowest state found from six collinear starts. On the structure relaxed from parallel spins, rougher runs with fewer k-points give the states these energies in meV per Ni, by the share of Ni–Ni pairs that are opposed: this order (half at 4.83 Å and half at 5.72 Å), −11.1; parallel, 0; none at 4.83 Å and half at 5.72 Å, +0.1; none at 4.83 Å and all at 5.72 Å, +0.3; all at 4.83 Å and half at 5.72 Å, +0.5. With the full k-points, and relaxed only where that promised a gain, this state lies 10.9 meV per Ni below parallel spins. Relaxing this order promised next to no gain, so its structure is the one to which the parallel start relaxed. The list leaves out the state without moments, which lies at +976.", "Band gap (RPBE): 1.55 eV, indirect. The least direct gap is 1.57 eV. That is in the zone of the magnetic cell, which is twice as large as the crystal's primitive cell and folds its bands."]}, "run_times": {"this_calculation": ["RPBE single point, 10 runs: from 5 s (18 atoms, 36 k-points, light settings) to 62 s (18 atoms, 192 k-points, spin-polarised) on 4 vCPUs (AMD EPYC), summing to 5.2 min.", "RPBE single point (36 atoms, 96 k-points, spin-polarised): 60 s on 16 vCPUs (AMD EPYC).", "RPBE relaxation (18 atoms, 75 k-points, spin-polarised, 6 steps): 1.7 min on 4 vCPUs (AMD EPYC).", "RPBE single point with band energies, 3 runs (36 atoms, 96 k-points, spin-polarised): from 43 s (bands at 17 k-points) to 2.2 min (bands at 44 k-points) on 16 vCPUs (AMD EPYC), summing to 4.2 min.", "Together these used 1.8 vCPU-hours."]}}